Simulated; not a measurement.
{"formula": "Rb3Ta2AsS11", "space_group": "Cc", "property": "the gap in a hybrid made for molecules, with unscreened exchange at long range", "method": {"name": "a long-range corrected hybrid, starting from the crystal as relaxed in r²SCAN+rVV10", "program": "dft", "settings": {"hybrid": "LC-wPBE"}, "run_in": "LC-ωPBE", "as_run": ["The DFT code calculated the crystal as relaxed in r²SCAN+rVV10, with no atom moved, in LC-ωPBE, which has no exact exchange at short range and 100% at long range, on PBE."], "in_general": "CAM-B3LYP (Yanai et al., 2004) and LC-ωPBE (Vydrov and Scuseria, 2006) lack a crystal's screening. Spin–orbit coupling and zero-point motion are left out. Allowing for those, in our tests CAM-B3LYP's gaps were 1 to 3 eV too wide in semiconductors and main-group oxides, and LC-ωPBE's 4 to 5, reaching 5 and 7 with partly filled d shells. CAM-B3LYP was within about 1 eV in alkali halides and alkaline-earth fluorides. The DFT code gives the levels and the moments. Our own scripts find the band edges, taking levels between the k-mesh's points from a like hybrid of shorter range."}, "notes": ["The DFT code calculated the crystal as relaxed in r²SCAN+rVV10, with no atom moved, in LC-ωPBE, which has no exact exchange at short range and 100% at long range, on PBE."], "values": {"band_gap_by_LC-ωPBE_in_eV": 7.7}, "structure": {"cell": {"a": 14.492, "b": 12.793, "c": 9.602, "beta": 99.45}, "sites": [["Rb", "4a", 0, 0.0655, 0], ["Rb", "4a", 0.1175, 0.4188, 0.7573], ["Rb", "4a", 0.2478, 0.0782, 0.6701], ["Ta", "4a", 0.1998, 0.2303, 0.2773], ["Ta", "4a", 0.3851, 0.2928, 0.091], ["As", "4a", 0.4656, 0.1568, 0.8296], ["S", "4a", 0.0317, 0.1672, 0.681], ["S", "4a", 0.0959, 0.3047, 0.074], ["S", "4a", 0.1177, 0.3424, 0.4293], ["S", "4a", 0.1328, 0.0826, 0.3308], ["S", "4a", 0.202, 0.2085, 0.0217], ["S", "4a", 0.2986, 0.4566, 0.0359], ["S", "4a", 0.3052, 0.4057, 0.2415], ["S", "4a", 0.332, 0.2509, 0.473], ["S", "4a", 0.3658, 0.1673, 0.3024], ["S", "4a", 0.3997, 0.3151, 0.8379], ["S", "4a", 0.4012, 0.1032, 0.0196]], "relaxed_in": "r²SCAN+rVV10", "starting_structure": "a measured one from the Crystallography Open Database"}, "notes_on_the_results": {"notes": ["Band gap (LC-ωPBE): 7.70 eV, indirect, from Γ to a point near k = (0.85, 0, −0.58). The least direct gap is 7.79 eV, at a point near k = (0.71, 0.02, 0.39). r²SCAN+rVV10's own gap is 2.10 eV, and its least direct gap is 2.18 eV. Here k is in the reciprocal axes of the conventional cell."]}, "run_times": {"this_calculation": ["LC-ωPBE single point (34 atoms, 12 k-points): 5.2 min on 32 vCPUs (AMD EPYC).", "The DFT code, double-range-separated hybrid single point with band energies (34 atoms, 12 k-points, bands at 5 k-points): 9.5 min on 32 vCPUs (Intel Xeon).", "Together these used 7.8 vCPU-hours."]}}